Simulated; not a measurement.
{"formula": "CsSm2CuS4", "space_group": "Cmcm", "property": "refractive index and optical absorption", "method": {"name": "r²SCAN+rVV10 by independent particles, moved to HSE06's gap, without excitons, local fields, phonons or spin–orbit coupling", "program": "our DFT code", "known_error": "We have no test with 4f electrons held in the core, and in our tests on 54 other crystals with direct gaps over 1.2 eV, it missed the refractive index measured below the gap by 3% on average."}, "notes": ["The 4f electrons of Sm are held in the core, so every transition from or to them is missing, and the real crystal can absorb light below these onsets.", "The onsets share the error of HSE06's gap. In our tests on 80 compounds of Cu or Ag, HSE06 missed the measured gap by 0.35 eV on average, and was usually too narrow.", "Coordinates of k are in the reciprocal axes of the conventional cell.", "The remaining notes are on the crystal's structure and ground state.", "Sm is calculated as trivalent, with its 4f electrons held in the core, so their moment and levels are left out. Its PAW file is pslibrary's, regenerated with an added f projector that was set by agreement with VASP.", "Sm's empty 4f level may really lie below the conduction band, and narrow the gap.", "r²SCAN+rVV10 puts Cu's and Ag's filled d levels too high, so such a compound's gap is typically 0.6 to 1.1 eV too narrow, and can close."], "caution": "Some of these results are doubtful; see the notes after them.", "values": {"refractive_index_at_long_wavelengths": 2.4, "electronic_permittivity": 5.77, "refractive_index_at_589_nm": 2.56, "refractive_index_at_589_nm_by_polarisation": {"along a": 2.58, "along b": 2.45, "along c": 2.65}, "birefringence_at_long_wavelengths": 0.13, "birefringence_at_589_nm": 0.203, "abbe_number": null, "onset_of_direct_absorption_at_1_per_μm_eV": 3.16, "onset_above_band_gap_eV": 1.32, "onset_of_direct_absorption_at_10_per_μm_eV": 3.44, "direct_absorption_at_589_nm_per_μm": 0.63, "efficiency_of_an_ideal_solar_cell_0.5_μm_thick_by_direct_absorption_percent": 11.2}, "structure": {"cell": {"a": 4.043, "b": 14.181, "c": 13.928}, "sites": [["Cs", "4c", 0, 0.104, 0.25], ["Sm", "8f", 0, 0.3656, 0.0603], ["Cu", "4c", 0, 0.8316, 0.25], ["S", "4a", 0, 0, 0], ["S", "4c", 0, 0.417, 0.25], ["S", "8f", 0, 0.2577, 0.6093]], "relaxed_in": "r²SCAN+rVV10", "starting_structure": "a calculated one from the Alexandria database"}, "ground_state": {"method": "r²SCAN+rVV10", "program": "our DFT code", "energy_above_hull_meV_per_atom": 0, "magnetic_order_without_4f_moments": "none"}, "notes_on_the_results": {"notes": ["Every transition is moved up by 0.77 eV, which makes the least direct gap 1.89 eV, as in HSE06. The band gap in HSE06 is 1.84 eV, and without phonons nothing is absorbed between the two.", "The transition across r²SCAN+rVV10's least direct gap, at the zone-boundary point k = (0, 1, 0), is forbidden or nearly so: its Kane energy 2|p|²/m is under 0.01 eV. The first transition at that point whose mean Kane energy is 1 eV or more lies 1.89 eV higher.", "Direct absorption that is under 1 per μm, but can still matter in a thick piece, begins at the least direct gap of 1.89 eV.", "Some polarisation reaches 1 per μm at 1.98 eV, but from 2.35 to 3.11 eV none does, and only at 3.28 eV do they all. By axis, it is first reached at 3.22 eV along a, 1.98 eV along b and 3.28 eV along c. In between, the strongest absorption falls back to 0.56 per μm, at 3.00 eV.", "Up to 9 eV, the mean ε₂, smoothed by 0.1 eV, has peaks of 7.2 at 4.0 eV and 6.9 at 8.2 eV.", "Light of 589 nm lies above the direct gap, so the index there is the real part of a complex one, which we haven't tested and which can change fast with the wavelength. The mean index rises by 0.0942 from 656 to 486 nm, for an Abbe number of 16.6, which doesn't count, since the crystal absorbs at or near those wavelengths.", "Sunlight (AM1.5G) offers 18.6 mA/cm² above the band gap of 1.84 eV, of which a film 500 nm thick on a mirror, with no reflection at its front, absorbs 8.0 by direct transitions. With only the radiative loss of a perfect absorber with that gap, a film's efficiency would be 11.2%.", "A weaker band lies below the main absorption, and the onset at 1 per μm may be either's."]}, "run_times": {"this_property": ["Our DFT code, HSE06 single point with band energies (16 atoms, 40 k-points, bands at 2 k-points): 2.2 min on 32 vCPUs (Intel Xeon).", "Our DFT code, r²SCAN+rVV10 single point with independent-particle optics (16 atoms, 48 k-points, 24-point k-mesh for the optics, 167 bands, k·p interpolation between the k-points): 2.9 min on 4 vCPUs (Intel Xeon).", "Our DFT code, r²SCAN+rVV10 single point with independent-particle optics (16 atoms, 48 k-points, 1 k-point for the optics, 45 empty bands): 80 s on 4 vCPUs (Intel Xeon).", "Together these used 87 vCPU-minutes."]}}